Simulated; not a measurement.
{"material": "Be(0001) on Mg-ended MgB₂(0001) (aluminium diboride structure)", "family": "metal films on borides", "design": {"metal": "Be(0001)", "substrate": "MgB2(0001):Mg"}, "interface": "Be(0001) on Mg-ended MgB₂(0001) (aluminium diboride structure)", "metal_structure": "hcp", "model": "A clean film on a clean face, at 0 K. It is strained to a common cell with at least six of its atoms to a layer, and never to a smaller one or a multiple of that, even where the two lattices match, so it usually meets the face at many different sites. The work of adhesion is the work to part them, or twice the metal's surface energy if that is less. The contact angle follows from it by the Young–Dupré equation.", "method": "r²SCAN+rVV10 with PAW at 450 eV, in the DFT code. The learned potential PET-MAD searched for the face's reconstruction and the film's placing, and DFT relaxed the lowest that it found, with the ceramic's lower half held and the film's outer layers rigid. There is no dipole correction. Each material's crystal and surface energy, and an insulator's band edges, were calculated once beforehand, and aren't among this design's timed runs.", "check_against_measurements": {"summary": "The work of adhesion was compared with published wetting, mostly read at second hand (Samsonov 1973, Passerone 2006 and 2007, and others). Nearly all is of liquid drops, whose works were divided by 0.78, the median ratio of the liquids' measured tensions to the calculated surface energies. On 18 pairs, changes were 1.21 J/m² off, against 1.36 for predicting none. All 18 were calculated to wet fully, though 13 were measured at over 90°, perhaps on oxidised faces. Each value is then twice the metal's surface energy, whatever the substrate. With one disputed pair, Cu on TiB₂, the method is no better than predicting no change. The height is unchecked. Those pairs are all on TiB₂, ZrB₂ and HfB₂, so the other borides are unchecked, as are films of Sb, Bi and compounds.", "properties": {"work of adhesion": {"bar": "missed, with an error in a change of 1.21 J/m² where at most 0.45 was allowed, and 55% of signs right where 80% were needed", "least_change_taken_as_resolved": "1.3 J/m²"}}}, "warnings": ["This face's ending names its highest atoms, or an ionic crystal's highest cation, which needn't make up its whole outer plane."], "work_of_adhesion_J_per_m2": 2.74, "work_to_part_J_per_m2": 2.74, "work_to_part_before_sides_relax_J_per_m2": 2.79, "work_to_part_by_PET_MAD_J_per_m2": 2.06, "given_back_as_sides_relax_J_per_m2": {"film": 0.04, "ceramic": 0.01}, "contact_angle_degrees": 68, "metal_surface_energy_J_per_m2": 1.99, "ceramic_surface_energy_mean_of_both_faces_J_per_m2": 2.31, "first_layer_above_highest_ceramic_atom_angstrom": 2.31, "first_layer_to_nearest_ceramic_atom": {"Be–Mg": {"least_angstrom": 2.45, "mean_angstrom": 2.61, "film_atoms": 13, "film_atoms_near_the_least": 12, "near_means_within_angstrom": 0.35}, "Be–B": {"least_angstrom": 3.9, "mean_angstrom": 4.06, "film_atoms": 13, "film_atoms_near_the_least": 12, "near_means_within_angstrom": 0.35}}, "in_the_top_angstrom_of_a_cell_of_the_bare_face": "1 Mg", "area_angstrom2": 57.0, "film_principal_strains": [-0.004, -0.004], "angle_as_laid_between_film_shortest_in_plane_bond_and_face_shortest_repeat_degrees": 5.2, "k_mesh": [4, 4, 1], "crystals": ["MgB₂ is indexed in P6/mmm, with a = 3.067 Å, c = 3.504 Å, as DFT relaxed it. It started from the Crystallography Open Database's entry 1000026, which PET-MAD relaxed first."], "structure_relaxed_by_PET_MAD": {"cell_angstrom": [[-1.534, 7.97, 0.0], [-7.669, 2.657, 0.0], [0.0, 0.0, 27.298]], "elements": ["Mg", "Mg", "Mg", "Mg", "Mg", "Mg", "Mg", "B", "B", "B", "B", "B", "B", "B", "B", "B", "B", "B", "B", "B", "B", "Mg", "Mg", "Mg", "Mg", "Mg", "Mg", "Mg", "B", "B", "B", "B", "B", "B", "B", "B", "B", "B", "B", "B", "B", "B", "Mg", "Mg", "Mg", "Mg", "Mg", "Mg", "Mg", "B", "B", "B", "B", "B", "B", "B", "B", "B", "B", "B", "B", "B", "B", "Be", "Be", "Be", "Be", "Be", "Be", "Be", "Be", "Be", "Be", "Be", "Be", "Be", "Be", "Be", "Be", "Be", "Be", "Be", "Be", "Be", "Be", "Be", "Be", "Be", "Be", "Be", "Be", "Be", "Be", "Be", "Be", "Be", "Be", "Be", "Be", "Be", "Be", "Be", "Be", "Be", "Be", "Be", "Be", "Be", "Be", "Be", "Be", "Be", "Be", "Be", "Be"], "positions_angstrom": [[-7.655, 7.967, 14.042], [-4.604, 7.948, 14.043], [-6.13, 5.319, 14.037], [-3.074, 5.324, 14.072], [-4.616, 2.645, 14.077], [-1.518, 2.645, 14.098], [-9.199, 10.619, 14.048], [-3.065, 3.537, 12.47], [-7.67, 6.194, 12.441], [-1.532, 0.884, 12.447], [-6.133, 3.538, 12.438], [-1.534, 6.195, 12.441], [-6.133, 8.854, 12.434], [-4.598, 6.194, 12.424], [-1.535, 4.423, 12.46], [-6.134, 7.082, 12.426], [-7.67, 4.426, 12.439], [-4.599, 4.423, 12.446], [-7.667, 9.738, 12.433], [-3.066, 1.77, 12.462], [-3.068, 7.081, 12.431], [-7.671, 7.97, 10.698], [-4.6, 7.973, 10.697], [-6.135, 5.312, 10.696], [-3.067, 5.311, 10.7], [-4.599, 2.657, 10.701], [-1.536, 2.658, 10.704], [-0.0, 0.001, 10.698], [-3.068, 3.542, 8.992], [-7.669, 6.199, 8.992], [-1.534, 0.886, 8.992], [-6.135, 3.542, 8.992], [-1.534, 6.199, 8.992], [-6.135, 8.855, 8.992], [-4.601, 6.199, 8.992], [-1.534, 4.428, 8.992], [-6.135, 7.084, 8.992], [-7.669, 4.428, 8.992], [-4.601, 4.428, 8.992], [-7.669, 9.741, 8.992], [-3.068, 1.771, 8.992], [-3.068, 7.084, 8.992], [-7.663, 7.968, 7.206], [-4.595, 7.968, 7.206], [-6.129, 5.312, 7.206], [-3.062, 5.312, 7.206], [-4.595, 2.655, 7.206], [-1.528, 2.655, 7.206], [-7.663, 2.655, 7.206], [-3.066, 3.537, 5.5], [-7.667, 6.194, 5.5], [-1.532, 0.88, 5.5], [-6.133, 3.537, 5.5], [-1.532, 6.194, 5.5], [-6.133, 8.85, 5.5], [-4.599, 6.194, 5.5], [-1.519, 4.431, 5.5], [-6.12, 7.087, 5.5], [-7.654, 4.431, 5.5], [-4.586, 4.431, 5.5], [-7.654, 9.744, 5.5], [-3.053, 1.774, 5.5], [-3.053, 7.087, 5.5], [-10.145, 11.309, 16.375], [-11.078, 13.344, 16.518], [-13.277, 13.569, 16.481], [-15.534, 13.767, 16.341], [-11.985, 15.359, 16.474], [-14.219, 15.583, 16.367], [-16.518, 15.79, 16.36], [-12.936, 17.419, 16.336], [-15.193, 17.637, 16.31], [-17.445, 17.812, 16.403], [-13.895, 19.508, 16.41], [-16.118, 19.7, 16.345], [-10.698, 17.203, 16.343], [-16.607, 14.501, 18.187], [-9.868, 13.89, 18.215], [-12.123, 14.094, 18.238], [-14.376, 14.303, 18.202], [-10.813, 15.936, 18.204], [-13.072, 16.138, 18.203], [-15.309, 16.344, 18.188], [-11.767, 17.965, 18.185], [-14.009, 18.168, 18.191], [-16.239, 18.385, 18.189], [-11.176, 12.032, 18.216], [-13.421, 12.246, 18.209], [-17.192, 20.428, 18.182], [-10.116, 11.296, 20.013], [-11.06, 13.34, 20.013], [-13.302, 13.544, 20.013], [-15.544, 13.749, 20.013], [-12.004, 15.383, 20.013], [-14.246, 15.588, 20.013], [-16.487, 15.792, 20.013], [-12.948, 17.427, 20.013], [-15.19, 17.631, 20.013], [-17.431, 17.836, 20.013], [-13.892, 19.47, 20.013], [-16.134, 19.675, 20.013], [-10.706, 17.222, 20.013], [-16.605, 14.498, 21.798], [-9.88, 13.885, 21.798], [-12.122, 14.089, 21.798], [-14.364, 14.294, 21.798], [-10.824, 15.928, 21.798], [-13.066, 16.133, 21.798], [-15.308, 16.337, 21.798], [-11.768, 17.972, 21.798], [-14.01, 18.176, 21.798], [-16.252, 18.38, 21.798], [-11.178, 12.046, 21.798], [-13.42, 12.25, 21.798], [-17.195, 20.424, 21.798]]}, "structure_relaxed_by_DFT": {"cell_angstrom": [[-1.534, 7.97, 0.0], [-7.669, 2.657, 0.0], [0.0, 0.0, 27.298]], "elements": ["Mg", "Mg", "Mg", "Mg", "Mg", "Mg", "Mg", "B", "B", "B", "B", "B", "B", "B", "B", "B", "B", "B", "B", "B", "B", "Mg", "Mg", "Mg", "Mg", "Mg", "Mg", "Mg", "B", "B", "B", "B", "B", "B", "B", "B", "B", "B", "B", "B", "B", "B", "Mg", "Mg", "Mg", "Mg", "Mg", "Mg", "Mg", "B", "B", "B", "B", "B", "B", "B", "B", "B", "B", "B", "B", "B", "B", "Be", "Be", "Be", "Be", "Be", "Be", "Be", "Be", "Be", "Be", "Be", "Be", "Be", "Be", "Be", "Be", "Be", "Be", "Be", "Be", "Be", "Be", "Be", "Be", "Be", "Be", "Be", "Be", "Be", "Be", "Be", "Be", "Be", "Be", "Be", "Be", "Be", "Be", "Be", "Be", "Be", "Be", "Be", "Be", "Be", "Be", "Be", "Be", "Be", "Be", "Be", "Be"], "positions_angstrom": [[-7.667, 7.977, 14.094], [-4.601, 7.965, 14.094], [-6.136, 5.317, 14.087], [-3.07, 5.327, 14.106], [-4.614, 2.656, 14.11], [-1.524, 2.656, 14.121], [-9.2, 10.626, 14.084], [-3.067, 3.544, 12.476], [-7.67, 6.202, 12.469], [-1.535, 0.889, 12.469], [-6.134, 3.545, 12.464], [-1.534, 6.2, 12.463], [-6.135, 8.858, 12.471], [-4.602, 6.201, 12.469], [-1.533, 4.429, 12.471], [-6.135, 7.086, 12.467], [-7.669, 4.43, 12.469], [-4.6, 4.429, 12.471], [-7.668, 9.742, 12.464], [-3.067, 1.774, 12.473], [-3.067, 7.086, 12.467], [-7.668, 7.97, 10.718], [-4.601, 7.97, 10.718], [-6.134, 5.314, 10.718], [-3.067, 5.314, 10.719], [-4.6, 2.658, 10.72], [-1.534, 2.657, 10.721], [-0.0, 0.002, 10.717], [-3.068, 3.542, 8.992], [-7.669, 6.199, 8.992], [-1.534, 0.886, 8.992], [-6.135, 3.542, 8.992], [-1.534, 6.199, 8.992], [-6.135, 8.855, 8.992], [-4.601, 6.199, 8.992], [-1.534, 4.428, 8.992], [-6.135, 7.084, 8.992], [-7.669, 4.428, 8.992], [-4.601, 4.428, 8.992], [-7.669, 9.741, 8.992], [-3.068, 1.771, 8.992], [-3.068, 7.084, 8.992], [-7.663, 7.968, 7.206], [-4.595, 7.968, 7.206], [-6.129, 5.312, 7.206], [-3.062, 5.312, 7.206], [-4.595, 2.655, 7.206], [-1.528, 2.655, 7.206], [-7.663, 2.655, 7.206], [-3.066, 3.537, 5.5], [-7.667, 6.194, 5.5], [-1.532, 0.88, 5.5], [-6.133, 3.537, 5.5], [-1.532, 6.194, 5.5], [-6.133, 8.85, 5.5], [-4.599, 6.194, 5.5], [-1.519, 4.431, 5.5], [-6.12, 7.087, 5.5], [-7.654, 4.431, 5.5], [-4.586, 4.431, 5.5], [-7.654, 9.744, 5.5], [-3.053, 1.774, 5.5], [-3.053, 7.087, 5.5], [-10.147, 11.308, 16.414], [-11.079, 13.34, 16.547], [-13.279, 13.563, 16.515], [-15.534, 13.764, 16.384], [-11.988, 15.358, 16.505], [-14.219, 15.582, 16.412], [-16.517, 15.788, 16.414], [-12.941, 17.42, 16.392], [-15.194, 17.634, 16.361], [-17.446, 17.808, 16.449], [-13.898, 19.504, 16.459], [-16.119, 19.694, 16.402], [-10.702, 17.2, 16.383], [-16.605, 14.5, 18.236], [-9.868, 13.89, 18.264], [-12.123, 14.096, 18.284], [-14.374, 14.303, 18.25], [-10.814, 15.939, 18.253], [-13.07, 16.141, 18.25], [-15.307, 16.344, 18.234], [-11.765, 17.969, 18.232], [-14.01, 18.172, 18.238], [-16.242, 18.386, 18.236], [-11.176, 12.035, 18.266], [-13.423, 12.248, 18.258], [-17.193, 20.43, 18.228], [-10.114, 11.297, 20.054], [-11.058, 13.34, 20.054], [-13.3, 13.544, 20.054], [-15.542, 13.749, 20.054], [-12.002, 15.384, 20.054], [-14.244, 15.588, 20.054], [-16.485, 15.792, 20.054], [-12.946, 17.427, 20.054], [-15.188, 17.631, 20.054], [-17.429, 17.836, 20.054], [-13.89, 19.471, 20.054], [-16.131, 19.675, 20.054], [-10.704, 17.223, 20.054], [-16.603, 14.498, 21.839], [-9.878, 13.885, 21.839], [-12.12, 14.089, 21.839], [-14.362, 14.294, 21.839], [-10.822, 15.928, 21.839], [-13.064, 16.133, 21.839], [-15.306, 16.337, 21.839], [-11.766, 17.972, 21.839], [-14.008, 18.176, 21.839], [-16.25, 18.381, 21.839], [-11.176, 12.046, 21.839], [-13.418, 12.25, 21.839], [-17.193, 20.424, 21.839]]}, "run_times": ["search of a film's placings with PET-MAD (115 atoms): 45 s on 16 vCPUs (AMD EPYC).", "r²SCAN+rVV10 relaxation of a slab, 5 runs (52 to 115 atoms): 51 to 178 s each on 16 vCPUs (Intel Xeon)."]}